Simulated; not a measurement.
{"formula": "MoPt6In", "space_group": "P4/mmm", "property": "magnetic ordering temperature, exchange couplings and magnons", "method": {"name": "r²SCAN linear response, with a classical Monte Carlo", "program": "The DFT code and UppASD 6.0.2"}, "notes": ["The spins are turned slightly, with all the electrons free to relax, and the energy is mapped on E = −Σ J e·e over pairs of unit vectors, so a positive J favours parallel spins.", "The Curie–Weiss temperature is much rougher than an ordering temperature, and can have the wrong sign where couplings compete.", "A coupling's neighbours are the number of such pairs that an atom of its first site has, on average.", "The values leave out spin–orbit coupling.", "The remaining notes are on the crystal's structure and ground state.", "r²SCAN can give a metal moments that are too large, or that the real one lacks, and can choose the wrong order."], "caution": "Some of these results are doubtful; see the notes after them.", "values": {"curie_temperature_K": 185, "mean_field_temperature_K": 297, "curie_weiss_temperature_K": 297, "model_keeps_the_order": true, "magnon_bandwidth_meV": 206, "mean_spins_with_what_they_induce_μB": {"Mo": 1.1}, "chief_couplings": [{"pair": "Mo–Mo", "distance_Å": 3.97, "neighbours": 4, "J_meV": 10.6}, {"pair": "Mo–Mo", "distance_Å": 5.62, "neighbours": 4, "J_meV": 8.6}, {"pair": "Mo–Mo", "distance_Å": 7.94, "neighbours": 4, "J_meV": 2.6}, {"pair": "Mo–Mo", "distance_Å": 11.23, "neighbours": 4, "J_meV": -3.1}, {"pair": "Mo–Mo", "distance_Å": 11.95, "neighbours": 16, "J_meV": -0.07}]}, "structure": {"cell": {"a": 3.971, "c": 7.992}, "sites": [["Mo", "1a", 0, 0, 0], ["Pt", "1c", 0.5, 0.5, 0], ["Pt", "1d", 0.5, 0.5, 0.5], ["Pt", "4i", 0, 0.5, 0.2383], ["In", "1b", 0, 0, 0.5]], "relaxed_in": "r²SCAN", "starting_structure": "a calculated one from the Alexandria database"}, "ground_state": {"method": "r²SCAN", "program": "dft", "energy_above_hull_meV_per_atom": 20, "magnetic_order": "ferromagnetic", "kind_of_order_is_decided_in_this_method": false}, "notes_on_the_results": {"notes": ["In this calculation it is a metal.", "All of one atom's couplings add up to: Mo +76.8 meV. The model fades them out between 12 and 24 Å, and each sum is of the faded ones, though the chief couplings are given whole.", "In the model this order is stable against every small turn, so no spiral, canting or other order lies lower.", "Moments this small change their size as they turn, which the model leaves out, so the temperatures may be wrong by a factor of two or more.", "The magnons are from linear spin-wave theory without anisotropy, and the stiffness D of ħω = Dq² is 395 meV Å², the geometric mean of three principal values that run from 170 to 600. That is an exchange stiffness A of 1.4 pJ/m. But the long waves depend too much on distant couplings for that to be given as a value. The higher magnons would be broadened by the electrons' spin flips. The model holds these small moments at a fixed size, so its magnons may be far off.", "The response is on a k-mesh of 1,183 points, with a smearing of 0.1 eV.", "A metal's distant couplings converge slowly. In our test on 142 metals of up to 16 atoms, by the force theorem, a k-mesh 1.5 times as fine, with the couplings faded out by 36 Å, changed the mean-field temperature by a median 1%. It changed those stiffnesses and magnon speeds that we would give as values by a median 3%, and one in ten by over 14%, and it reversed the order's stability against small turns in 9 of the metals.", "The remaining notes are on the crystal's structure and ground state.", "The magnetic order is undecided, since the lowest states are too close to rank with confidence."]}, "run_times": {"this_property": ["r²SCAN single point (8 atoms, 128 k-points, spin-polarised, light settings): 11 s on 4 vCPUs (AMD EPYC).", "r²SCAN single point with exchange couplings (8 atoms, 1,183 k-points, spin-polarised): 11 min on 8 vCPUs (Intel Xeon).", "UppASD, classical Heisenberg Monte Carlo temperature scan with the model's ground state and spin waves (1 spin and 227 couplings per cell, supercells of some thousands of spins): 4.2 min on 2 vCPUs (AMD EPYC).", "Together these used 94 vCPU-minutes."]}}